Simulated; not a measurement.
{"formula": "Ta2O5", "space_group": "Pbam", "property": "orbital make-up of the electronic states", "method": {"name": "r²SCAN, with Löwdin's projections of the states", "program": "our DFT code", "known_error": "In our tests on 61 crystals, our DFT code and VASP agreed within 0.05 eV on a centre and 1 point on a share nine times in ten, but another choice of orbitals often changes a share by 10 to 60% of itself, and typically moves a centre by 0.1 eV, or by 0.3 for an early metal's d and 0.7 for a metal's p."}, "notes": ["Our DFT code projects the states on free atoms' orbitals, made orthogonal by Löwdin's method, and our own script averages over energy, so counts and shares are approximate.", "A shell's centre is the mean energy of the middle 80% of its filled states, over all its element's atoms, and its marks are the means around their 10% and 90% points. Its count includes its share of the bonds, so a formally empty shell has one too.", "What a shell has below the lowest energy that is counted, as in the 2s bands of N, O and F, is left out, so its count can be short.", "Energies are from the valence-band top, and states are counted down to −12 eV. A shell may have gaps between its marks, so its centre is a mean and needn't be a level. Weight in a distant band can pull a mark far out, and the centre too.", "The shares of the highest filled and the lowest empty state are means over any states that are degenerate with them. Those within 0.3 eV can differ, since a flatter band nearby can outweigh that state.", "The rest of the states lies in shells that aren't named, such as most elements' outer s, or in no orbital, as between the atoms. Most metals' empty p shells aren't projected on, so their neighbours' counts and shares take in part of that weight.", "These states are calculated without spin–orbit coupling, which would split Ta 5d.", "The remaining notes are on the crystal's structure and ground state.", "In a wide-gap oxide of Ti, V, Nb, Ta, Mo or W, the gap in r²SCAN is typically 0 to 15% below the measured edge of absorption, by our tests."], "caution": "The crystal's structure or ground state is in some doubt; see the notes after the results.", "structure": {"cell": {"a": 5.604, "b": 12.122, "c": 3.564}, "sites": [["Ta", "4g", 0.1473, 0.1424, 0], ["O", "2a", 0, 0, 0], ["O", "4g", 0.1173, 0.7718, 0], ["O", "4h", 0.2363, 0.6179, 0.5]], "relaxed_in": "r²SCAN", "starting_structure": "a calculated one from the Alexandria database"}, "values": {"filled_shells": {"Ta 5d": {"electrons_per_atom": 2.3, "centre_eV": -3.71, "lower_mark_eV": -5.1, "upper_mark_eV": -1.9}, "O 2p": {"electrons_per_atom": 4.9, "centre_eV": -2.51, "lower_mark_eV": -4.7, "upper_mark_eV": -0.7}}, "shares_within_0.3_eV_of_the_valence_band_top_percent": {"O 2p": 97, "Ta 5d": 2, "the rest": 1}, "shares_within_0.3_eV_of_the_conduction_band_bottom_percent": {"Ta 5d": 91, "O 2p": 7, "the rest": 2}, "shares_of_the_highest_filled_state_percent": {"O 2p": 97, "Ta 5d": 2, "the rest": 1}, "shares_of_the_lowest_empty_state_percent": {"Ta 5d": 94, "O 2p": 4, "the rest": 2}}, "ground_state": {"method": "r²SCAN", "program": "our DFT code", "energy_above_hull_meV_per_atom": 114, "magnetic_order": "none"}, "notes_on_the_results": {"notes": ["The remaining notes are on the crystal's structure and ground state.", "The crystal lies 114 meV per atom above another structure of this formula, one built by analogy with a form of Nb₂O₅, in space group C2/c.", "Another structure of this formula, one from the Materials Project in space group C2/m, lies 101 meV per atom below the crystal."]}, "run_times": {"this_property": ["Our DFT code, r²SCAN single point with density of states (14 atoms, 105 k-points, 800-point k-mesh for the density of states): 17 s on 16 vCPUs (AMD EPYC)."]}}